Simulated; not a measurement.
{"formula": "Na4Tb3PuS8", "space_group": "R-3m", "property": "band gap", "method": {"name": "HSE06, without phonons or spin–orbit coupling", "program": "Our DFT code (and our DFT code for the ground state's spin–orbit coupling)", "known_error": "We have no test on such magnets, and in our tests on four magnetic dioxides of actinides HSE06 missed the measured gap by 0.3 eV on average."}, "notes": ["Real 4f levels can lie within the gap, and absorb light below it.", "Spin–orbit coupling, which is left out, splits a partly filled f shell, and may change this gap markedly.", "The remaining notes are on the crystal's structure and ground state.", "Tb is calculated as trivalent, with its 4f electrons held in the core, so their moment and levels are left out. Its PAW file is pslibrary's, regenerated with an added f projector that was set by agreement with VASP.", "A partly filled 5f shell has several states in r²SCAN, and a calculation can end in one that is up to 0.1 eV per atom above the lowest, with another gap and another ranking of the magnetic orders.", "r²SCAN puts the filled 5f levels of plutonium too high and the empty ones too low, so the real gap may be much wider than r²SCAN's.", "r²SCAN can choose the wrong magnetic order, or give one to a crystal that really has none."], "caution": "The crystal's structure or ground state is in some doubt; see the notes after the results.", "structure": {"cell": {"a": 8.031, "c": 19.836}, "sites": [["Na", "3a", 0, 0, 0], ["Na", "9e", 0.5, 0, 0], ["Tb", "9d", 0.5, 0, 0.5], ["Pu", "3b", 0, 0, 0.5], ["S", "6c", 0, 0, 0.2431], ["S", "18h", 0.1646, 0.8354, 0.0901]], "relaxed_in": "r²SCAN", "starting_structure": "a calculated one from the Alexandria database"}, "values": {"band_gap_eV": 2.66, "gap_type": null, "least_direct_gap_eV": null, "band_gap_with_spin_orbit_eV": null}, "ground_state": {"method": "r²SCAN", "program": "Our DFT code, and our DFT code for spin–orbit coupling", "energy_above_hull_meV_per_atom": 1, "band_gap_eV": 0.98, "band_gap_with_spin_orbit_eV": 0.77, "magnetic_order_without_4f_moments": "antiferromagnetic", "kind_of_order_is_decided_in_this_method": false}, "notes_on_the_results": {"notes": ["Whether the gap is direct is left open, since the calculated cell, of 32 atoms, is nearly 8 copies of a smaller one, whose bands it folds together.", "HSE06 with spin–orbit coupling isn't set up here for magnets. The change that the coupling makes in r²SCAN would leave a gap of 2.45 eV, but what it does to this partly filled shell there needn't hold in HSE06.", "The remaining notes are on the crystal's structure and ground state.", "The ground state's moments on plutonium are the spins alone, without the orbital moments that spin–orbit coupling brings. The real moments on plutonium, and their order, may be quite different, or they may vanish.", "The magnetic order is undecided, since the lowest states are too close to rank with confidence.", "The earlier builds can't add it with PAW files that hold 4f electrons in the core. The runs started from the ground state's moments, but not from its filling of the f orbitals, and may have ended in another. The two runs' gaps are 0.91 eV with the coupling and 1.12 eV without it, and the gap that is given adds that change to the ground state's own. The run with the coupling was started afresh, and also from the state without it. They ended up to 0.3 meV per atom apart, and the lowest is given, though there may be lower states. That one has probably filled other f orbitals than the run without the coupling, so its changes include that. The spins' common axis was held where it started, and another may be lower in energy."]}, "run_times": {"this_property": ["Our DFT code, HSE06 single point with band energies, 2 runs (32 atoms, 15 k-points, bands at 5 k-points, spin-polarised): 11 to 12 min each on 32 vCPUs (AMD EPYC).", "Our DFT code, PBEsol+U single point, 2 runs (32 atoms, 4 k-points, spin-polarised): 10 to 20 s each on 4 vCPUs (AMD EPYC).", "Our DFT code, PBEsol+U search for the lowest filling of the orbitals (32 atoms, 4 k-points, spin-polarised, light settings): 73 s on 4 vCPUs (AMD EPYC).", "Together these used 12 vCPU-hours."]}}